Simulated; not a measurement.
{"formula": "Am3SbO7", "space_group": "P-1", "property": "Bader charges", "method": {"name": "r²SCAN, with Bader's analysis of the density", "program": "our DFT code", "known_error": "In our tests on over 100 crystals, our DFT code's and VASP's mean charges of an element differed by 0.01 e in the median, and by about 0.3 e at most, in perchlorates, where our DFT code's match a calculation with all the electrons."}, "notes": ["Sites are numbered by element in the order of the structure's list, and are given only where an element's atoms differ by 0.05 e or more.", "A Bader charge is not an oxidation state: in a salt it's usually smaller, and in an alloy it also counts how the atoms share the space.", "Our own script averages the atoms' charges, and gives any maximum of the density on a bond between two like atoms of a non-metal or metalloid to those atoms.", "The values leave out spin–orbit coupling.", "The remaining notes are on the crystal's structure and ground state.", "Nearly all the compounds of Am from which the hull is built are copies of like elements' compounds, so a missing competing phase is likelier than usual.", "A partly filled 5f shell has several states in r²SCAN, and a calculation can end in one that is up to 0.1 eV per atom above the lowest, with another gap and another ranking of the magnetic orders. In our tests against measurement, r²SCAN bound trivalent americium too weakly, by about 0.8 eV for each Am atom, and tetravalent by 0.4. So it can make americium divalent where it really isn't.", "The ground state's moments on americium are the spins alone, without the orbital moments that spin–orbit coupling brings. In trivalent americium, the usual kind, the orbital moment cancels the spin, so americium may really have no moment.", "r²SCAN puts the filled 5f levels of americium too high and the empty ones too low, so the real gap may be much wider than r²SCAN's, as it was by 1.5 to 2 eV in our tests of three dioxides.", "r²SCAN can choose the wrong magnetic order, or give one to a crystal that really has none."], "structure": {"cell": {"a": 6.61, "b": 6.504, "c": 7.736, "alpha": 72.75, "beta": 89.95, "gamma": 82.11}, "sites": [["Am", "2i", 0.2488, 0.4871, 0.3797], ["Am", "2i", 0.2599, 0.4725, 0.8802], ["Am", "2i", 0.463, 0.9955, 0.2528], ["Sb", "1a", 0, 0, 0], ["Sb", "1b", 0, 0, 0.5], ["O", "2i", 0.073, 0.6717, 0.6054], ["O", "2i", 0.0763, 0.678, 0.0554], ["O", "2i", 0.0869, 0.9431, 0.2651], ["O", "2i", 0.2797, 0.0649, 0.5148], ["O", "2i", 0.282, 0.0643, 0.954], ["O", "2i", 0.4375, 0.3551, 0.1647], ["O", "2i", 0.453, 0.3646, 0.6565]], "relaxed_in": "r²SCAN", "starting_structure": "a guess, made by putting other elements into another crystal's structure, with its cell estimated from like compounds, by learned potentials and a fit to DFT's volumes"}, "values": {"mean_charges_e": {"Am": 2.08, "Sb": 3.02, "O": -1.32}, "charges_of_unlike_sites_e": {"O1": -1.34, "O2": -1.34, "O3": -1.34, "O4": -1.33, "O5": -1.33, "O6": -1.31, "O7": -1.29}, "mean_basin_volumes_Å3": {"Am": 17.7, "Sb": 9.4, "O": 13.5}}, "ground_state": {"method": "r²SCAN", "program": "our DFT code", "energy_above_hull_meV_per_atom": 8, "magnetic_order": "ferromagnetic"}, "notes_on_the_results": {"notes": ["The remaining notes are on the crystal's structure and ground state.", "The crystal lies 8 meV per atom above another structure of this formula, one built by analogy with a form of Sm₃SbO₇, in space group Cmcm."]}, "run_times": {"this_property": ["Our DFT code, r²SCAN single point with Bader charges (22 atoms, 144 k-points, spin-polarised): 75 s on 16 vCPUs (AMD EPYC)."]}}